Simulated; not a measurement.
{"fragment": "Co(CO)3(NO)", "formula": "CoC3NO4", "covered_by": "H*, 15 in the cell, or 12.8 a nm²", "face": "CoSi(100)", "about": "Part of a network of reactions for the thermal atomic layer deposition of CoSi on itself. The slab was cut from the crystal at rev-vdW-DF2's lattice (a = 4.419 Å), and is 7.5 Å thick, with its lowest 50% of atoms held and Co and Si outermost. In rev-vdW-DF2 it had the lowest surface energy, by only 1 to 3%, of 29 endings of 6 low-index faces that aren't polar, each in its smallest cell, at chemical potentials midway between those of the film's equilibria with its two neighbouring solids. In rev-vdW-DF2's tests of this slab with Cl, CO and an adatom, a finer k-mesh than the energies' moved an energy of adsorption by up to 0.008 eV (0.5%), a wider cell (where the site was the same) by 0.005 eV (0.3%), and more held layers by 0.01 eV (0.7%), where the percentages are of those energies' mean size. The clean slab has no moment in rev-vdW-DF2, but r²SCAN+rVV10 has a magnetic state that is 20 meV an atom lower, which isn't used.", "method": "Plane-wave PAW DFT in our DFT code. rev-vdW-DF2 made the structures and vibrations, from starts that learned potentials proposed, and r²SCAN+rVV10, optB88-vdW and RPBE are single points on those structures. optB88-vdW is close kin to rev-vdW-DF2, so their agreement shows little. RPBE has no dispersion, so it binds large fragments too weakly, to the slab and to each other. A star marks what is adsorbed. Energies are electronic, with no zero-point energy unless they say so. PET-MAD ran with D3 dispersion. The slab is Co48Si48, with its lowest 48 atoms held, in a cell of 1.17 nm² by 27.5 Å, with a dipole correction. Its k-mesh is 2×2 shifted for structures and 3×3 for energies, which are extrapolated from a Gaussian smearing of 0.2 eV. Each energy had a search for lower electronic states. rev-vdW-DF2's also tested for a magnet, and the other methods have spin only where it found one. In a bond or a structure the slab's atoms are marked (s) and the layer's (l), and z is from the slab's highest atom under the layer alone. Atoms count as bonded within 1.22 times the sum of their covalent radii plus 0.1 Å, and hollows of different stacking aren't told apart. Wavenumbers are with the slab held still, so by the reduced mass the stretch of a bond to one of its atoms is too low, by up to about half where that atom is much the lighter. The layer is held still too, so the stretch of a heavy atom's bond to one of its light atoms can be several times too low. The layer's copies are spectators, and whatever the equation names is added to them. Every structure has that same count, which stay whole on the slab but are arranged anew, and its energy is taken against the layer alone, as its own search arranged it, which needn't be the lowest way. What is added can squeeze the spectators into the rest of a small cell, which can cost more than on a wide face at this coverage. Only a metal atom that is added, bare or in a complex, may bond to spectators, and not if one of its ligands is their like. Any other bond to one counts as another species, and so as another step. Whether such a layer would form, or last at a process's temperature, isn't tested here.", "the_layer_alone_in_rev-vdW-DF2": {"copies_by_their_bonds": {"H to 1 Co and 1 Si": 12, "H to 1 Co": 3}}, "known_errors": ["Against 9 binding energies of H, O and small molecules on Ru, Rh and Ir, derived from measurements, the mean absolute error was 0.33 eV (29% of the mean size) in rev-vdW-DF2, 0.49 (43%) in r²SCAN+rVV10, 0.33 (29%) in optB88-vdW and 0.29 (25%) in RPBE. In rev-vdW-DF2, all of them were too strong. RPBE's error is mostly that of NH₃ and two alkanes, which it binds too weakly or not at all. In rev-vdW-DF2, 7 differences between them of over 0.2 eV (0.61 on average) were 25% off, and 100% had the right sign. So rev-vdW-DF2 missed our pass mark (0.2 eV and 25%, with differences under 50% off and 85% right in sign). Trends between faces are barely tested. No measured case had a halogen, a precursor or a large ligand, or was on Mo or a compound.", "In all 26 whole reactions that were checked against tabulated enthalpies (of metal halides, carbonyls and RuO₄), all four methods put the way from the gaseous precursor to the film too far uphill, by a mean 1.6 to 1.9 eV a molecule (47% to 57% of the mean size). Their spread doesn't show this error, and how it's shared among the steps is unknown.", "That check is of clean faces. Among spectators only two values were checked, water's binding among O on Ru and CO's barrier to burning among O on Rh (with 0.44 of a layer, against the measured 0.5), and the mean absolute error was 0.18 eV (20% of the mean size) in rev-vdW-DF2, 0.33 (37%) in r²SCAN+rVV10, 0.18 (21%) in optB88-vdW and 0.27 (30%) in RPBE. These are too few for a pass.", "A lower arrangement may exist. A fragment that is no step's reactant has seldom had such a start.", "Of 161 random states and tops on covered faces, a search twice as long from another seed found one lower by over 0.1 eV for 29 (18%), by 1.12 eV at most, and only a higher one for 25. It found one for 1 of the 2 that had none.", "In 14 random cases with no spin in the narrower cells, VASP's r²SCAN+rVV10 gave the saddles' heights over their two ends within 0.008 eV of this program's on average (1.0% of their mean size), and 0.04 eV at worst."], "search": "The learned potential PET-MAD relaxed 56 starts, and then 32 changes to the lowest. The starts brought the free molecule down onto the layer or into a hole in it, or took its poses from the clean face, so a lower form may lie behind a barrier. One more had DFT's state on the clean face, held while the spectators settled. Some were set aside, as two spectators came within bonding distance (7 starts); it broke up (6 starts). Another learned potential relaxed the lowest again. DFT relaxed 7 of the proposed structures.", "reaction": "Co(CO)3(NO)(g) → Co(CO)3(NO)*", "its_energy_eV": {"covered": {"rev-vdW-DF2": -0.69, "r²SCAN+rVV10": -1.11, "optB88-vdW": -0.65, "RPBE": 1.3, "range": "2.41 eV, 257% of their mean size (0.46 eV without RPBE)", "signs": "differ, but only by RPBE's"}, "clean": {"rev-vdW-DF2": -1.92, "r²SCAN+rVV10": -2.33, "optB88-vdW": -1.93, "RPBE": -0.34}}, "rise_from_the_clean_face_eV": {"rev-vdW-DF2": 1.23, "r²SCAN+rVV10": 1.22, "optB88-vdW": 1.28, "RPBE": 1.64, "range": "0.42 eV, 31% of their mean size (0.06 eV without RPBE)", "signs": "agree"}, "entrance": "PET-MAD pressed the molecule through the layer onto the slab and lifted it off in several ways, and DFT relaxed only the highest point of the lowest one or two, with the height of its centre held and springs that keep its bonds from stretching far, which can raise it. A point whose layer then moved by over 0.8 Å is passed over, so the easiest way in may be lower. It lay 3.0 Å from the slab, and at 0.56 eV against the free molecule in rev-vdW-DF2. It was still 1.1 Å above the layer there, so that energy probably comes from bending the molecule or rearranging the layer, which weren't told apart. It may be a real cost of getting ready to bind, or may be the search's. In rev-vdW-DF2 it takes 1.1 eV/Å to hold it there, so it's on a steep slope, and the top lies elsewhere. The layer moved by up to 0.6 Å in that relaxation, so a point further in may lie higher.", "in_rev-vdW-DF2": {"bonded": "Co to 1 Co and 1 Si; C to 1 Co; N to 1 Co and 1 Si; O to 1 Co and 1 Si", "bonded_on_the_clean_face": "Co to 1 Co and 1 Si; C to 1 Co; N to 1 Co; O to 1 Si", "bonds_to_the_slab_Å": {"Co1–Si(s)": [2.34], "Co1–Co(s)": [2.6], "C2–Co(s)": [1.83], "N8–Si(s)": [1.85], "N8–Co(s)": [1.93], "O9–Si(s)": [1.83], "O9–Co(s)": [2.1]}, "own_bonds_Å": {"Co1–C2": 2.06, "C2–O3": 1.18, "Co1–C4": 1.75, "C4–O5": 1.15, "Co1–C6": 1.77, "C6–O7": 1.15, "Co1–N8": 1.98, "N8–O9": 1.5}, "bader_charge_e": -1.83, "bader_charges_e": {"Co1": 0.59, "C2": 0.75, "O3": -1.11, "C4": 0.93, "O5": -1.1, "C6": 1.0, "O7": -1.09, "N8": -0.93, "O9": -0.89}, "work_function_eV": {"the_layer_alone": 4.77, "with_it": 4.91}, "wavenumbers_cm-1": "30 52 64 82 98 118 137 171 212 339 356 362 370 397 413 444 445 475 523 529 550 577 652 686 1829 1992 2039", "to_the_nearest_spectators_Å": ["O9–H(l) 2.53", "O9–H(l) 2.63", "N8–H(l) 2.67"], "structure_Å": "Co1 0.00 0.00 1.74; C2 -1.17 1.69 1.69; O3 -1.27 2.47 2.56; C4 -1.33 -0.87 2.47; O5 -2.18 -1.45 2.98; C6 0.95 -0.04 3.24; O7 1.55 -0.09 4.22; N8 1.60 0.69 0.79; O9 2.50 -0.51 0.93; Si(s) -0.72 -1.17 -0.15; Co(s) -1.57 1.12 -0.01; Co(s) 0.84 0.37 -0.95; Si(s) 2.59 2.10 0.15; Si(s) 3.08 -0.52 -0.81; Co(s) 1.42 -2.06 0.02; H(l) 4.36 -2.20 0.59; H(l) 5.09 -0.03 1.09; H(l) 4.05 1.67 1.18"}, "doubts": ["Some of these results are doubtful; see the notes after them."], "notes_on_the_results": {"doubts": ["In rev-vdW-DF2 1 of 7 starts of Co(CO)3(NO)* didn't stay as they were. The lowest of those bonded to a spectator, or changed or pushed off one, 0.51 eV below the given state, which may be short-lived.", "On PET-MAD 11 of 56 starts of Co(CO)3(NO)* broke up, so it may split where it reaches the slab, as most of those starts put it in a ready hole in the layer. Its state is only the lowest that stayed whole.", "Co(CO)3(NO)* on the clean face has a pose 0.45 eV lower in rev-vdW-DF2 that counts as broken, though its Co–C distance is only 2.57 Å, so its energy depends on where a bond is taken to end.", "In rev-vdW-DF2 4 of 5 starts of Co(CO)3(NO)* on the clean face didn't stay as they were. The lowest of those became CoN(CO)2* + CO* + O*, 3.19 eV below the given state, which may be short-lived.", "On PET-MAD 12 of 112 starts of Co(CO)3(NO)* on the clean face broke up, so it may split as it lands. Its state is only the lowest that stayed whole."]}, "run_times": ["a search for a fragment's layers with the learned potential PET-MAD (124 atoms): 2,853 s on 16 vCPUs (AMD EPYC).", "anneals by molecular dynamics, and relaxations with a learned potential, and not DFT (111 atoms): 105 s on one shared H100.", "relaxations with a learned potential, and not DFT, 2 runs (111 to 120 atoms): 2 s each on one shared H100.", "rev-vdW-DF2 relaxation of a slab in our DFT code, 12 runs (111 to 120 atoms): 65 to 1,091 s each on 16 vCPUs (AMD EPYC, Intel Xeon).", "rev-vdW-DF2 single point on a slab in our DFT code, with a search for lower electronic states, 7 runs (111 to 120 atoms): 77 to 766 s each on 16 vCPUs (AMD EPYC, Intel Xeon).", "a search for a fragment's poses with the learned potential PET-MAD (105 atoms): 2,188 s on 16 vCPUs (AMD EPYC).", "a search for a fragment's poses among spectators with the learned potential PET-MAD (120 atoms): 1,571 s on 16 vCPUs (AMD EPYC).", "a search for spectators' places around a held fragment with the learned potential PET-MAD (120 atoms): 345 s on 16 vCPUs (Intel Xeon).", "r²SCAN+rVV10 single point on a slab in our DFT code, with a search for lower electronic states, 4 runs (111 to 120 atoms): 160 to 366 s each on 16 vCPUs (AMD EPYC, Intel Xeon).", "optB88-vdW single point on a slab in our DFT code, with a search for lower electronic states, 4 runs (111 to 120 atoms): 49 to 144 s each on 16 vCPUs (AMD EPYC, Intel Xeon).", "RPBE single point on a slab in our DFT code, with a search for lower electronic states, 4 runs (111 to 120 atoms): 49 to 170 s each on 16 vCPUs (AMD EPYC, Intel Xeon).", "rev-vdW-DF2 force constants of an adsorbate by finite differences in our DFT code, 2 runs (120 atoms): 481 to 606 s each on 16 vCPUs (AMD EPYC).", "rev-vdW-DF2 relaxation with a molecule's height held in our DFT code, with the learned potential PET-MAD choosing the steps (120 atoms): 892 s on 16 vCPUs (Intel Xeon)."]}